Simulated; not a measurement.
{"formula": "MgSeO3", "space_group": "Pnma", "property": "point defect", "of": {"defect": "O vacancy", "site": ["O", "8d", 0.1825, 0.0787, 0.3619]}, "method": {"name": "r²SCAN supercell at one k-point, searched from several starting structures in PBEsol, corrected for its size, and set against HSE06's band edges", "program": "VASP 6.6.1, with our DFT code for the band edges and the permittivity, and pydefect 0.10.1 for the correction", "known_error": "Seven anion vacancies' levels were 0.6 eV from measured ones on average; formation energies were 0.5 eV off for Schottky and Frenkel pairs, nearly all in halides, and a like calculation of neutral oxygen vacancies was 0.8 eV off."}, "notes": ["The remaining notes are on the crystal's structure and ground state.", "A real form can lie above another if it is made at high pressure or temperature. DFT can also misrank two forms, as r²SCAN puts rutile above anatase, and hcp Co above bcc.", "The gap in r²SCAN is typically 20 to 30% too narrow, by our tests."], "caution": "Some of these results are doubtful; see the notes after them.", "values": {"host_band_gap_eV": 5.61, "stable_charges": [2, 1, 0], "further_charges_may_be_stable": true, "transition_levels": [{"charges": "+2/+1", "above_valence_band_eV": 1.33, "below_conduction_band_eV": 4.29}, {"charges": "+1/0", "above_valence_band_eV": 1.99, "below_conduction_band_eV": 3.62}], "formation_energy_with_fermi_level_at_valence_band_top_eV": {"+2": -1.51, "+1": -0.18, "0": 1.81}, "formation_energy_with_fermi_level_in_mid_gap_eV": 1.81, "growth_for_these_energies": {"favours_the_defect": "most", "chemical_potentials_from_elements_at_0_K_eV": {"O": -1.41}, "in_equilibrium_with": ["elemental Se", "solid MgO from the Materials Project"]}, "opposite_growth": {"chemical_potentials_from_elements_at_0_K_eV": {"O": -1.1}, "in_equilibrium_with": ["O₂ gas at 1000 K and 1 bar"], "adds_to_formation_energy_eV": 0.31}, "unpaired_electrons": {"+2": 0, "+1": 1, "0": 0}}, "structure": {"cell": {"a": 5.933, "b": 7.663, "c": 5.004}, "sites": [["Mg", "4a", 0, 0, 0], ["Se", "4c", 0.0224, 0.25, 0.4819], ["O", "4c", 0.0691, 0.25, 0.8208], ["O", "8d", 0.1825, 0.0787, 0.3619]], "relaxed_in": "r²SCAN", "starting_structure": "a calculated one from the Materials Project"}, "ground_state": {"method": "r²SCAN", "program": "our DFT code", "energy_above_hull_meV_per_atom": 37, "magnetic_order": "none"}, "notes_on_the_results": {"notes": ["Charges from +2 to −4 were calculated, in a supercell of 80 atoms whose images lie 10.0 Å apart. There, at one mean-value k-point, away from Γ, VASP relaxed 21 defect structures with PBEsol, and then, with r²SCAN, the best at each charge that the defect held. A relaxation stops, often at its first step in the second functional, once it is predicted to gain under 4 meV more in the first or 8 meV in the second, and that gain is counted. One that runs out of steps may have up to 50 meV left. The size correction (after Kumagai and Oba) uses a static permittivity of 7.2 to 10.6 by axis. Of two sites it is on the one that is lowest at a charge of +2, by 1.11 eV in PBEsol. Its other charges were started only there, and on another site its levels may differ.", "Aligned by the mean electrostatic potential, HSE06's valence-band top lies 0.59 eV below r²SCAN's, and its conduction-band bottom 0.39 eV above r²SCAN's, whose gap is 4.63 eV with the supercell's settings. Unless it is said below, a deep level stays put while those edges move, so its depth changes by that edge's shift.", "At a charge of +2, its nearest Se (at first 1.73 Å away) moves about 0.7 Å outwards, and its nearest Mg (at first 2.09 Å away) moves about 0.3 Å outwards. At a charge of +1, with one unpaired electron and 53% of the atoms' spin on one Se, its nearest Se (at first 1.73 Å away) moves about 0.1 Å inwards, and its nearest Mg (at first 2.09 Å away) moves about 0.3 Å outwards. At a charge of 0, its nearest Se (at first 1.73 Å away) moves about 0.35 Å inwards, and its nearest Mg (at first 2.09 Å away) moves about 0.15 Å outwards. At a charge of −2, one O atom nearby moves 1.0 Å away from the site, and then has 2 Mg at 1.91 Å and 1 Se at 2.00 Å. At a charge of −4, one Se atom nearby moves 1.1 Å towards the site, and then has 1 O at 2.11 Å and 1 Se at 2.57 Å, while one other Se atom moves 0.7 Å towards the site.", "The following capture's numbers are only for information, and aren't settled, since the energy of one of its two charges isn't. At a charge of −2 the defect can capture a hole from the valence-band top, which frees 3.51 eV. The atoms then move, by 4.1 amu^½ Å in mass-weighted distance, and give 1.31 eV to phonons, so the emission peaks at 2.19 eV. Of that relaxation, 0.34 eV is the correction for the cell's size, mostly for the ions' polarisation beyond it. The motion and its forces are only those within the cell. By the forces that set off that motion, the phonons' mean energy is 37 meV, and so the Huang–Rhys factor is 35. That makes the band 0.52 eV wide at half its height in the cold, and 0.66 eV at 300 K. The two states' parabolas cross 0.92 eV up, which is the classical barrier to capture without light. Any error in HSE06's gap passes into these energies. This capture is at the level (−1/−2), 3.51 eV above the valence-band top and 2.11 eV below the conduction-band bottom. That isn't among the levels above, since the state at a charge of −1 misses being stable by 0.35 eV where it comes nearest. In that state, with one unpaired electron and 83% of the atoms' spin on one O and one Se, its nearest Se (at first 1.73 Å away) moves about 0.65 Å inwards, and its nearest Mg (at first 2.09 Å away) moves about 0.1 Å outwards.", "At a charge of −4 the defect has more electrons than its kind usually holds. The extra electrons may be trapped on the host's atoms beside it, and no run shows whether they would be lower if trapped far away.", "At a charge of −2, but for the move of the conduction-band bottom to HSE06's, electrons are bound hardly more deeply than in the perfect crystal, if at all, and may lie on the host. So that charge isn't counted. At a charge of −4, but for the move of the conduction-band bottom to HSE06's, electrons are bound hardly more deeply than in the perfect crystal, if at all, and may lie on the host. So that charge isn't counted. Whether a charge more negative than 0 is stable isn't known, since that turns on an energy that this method can't give.", "These numbers aren't settled, and are only for information. With the Fermi level at the valence-band top, the formation energy came out at 6.02 eV at a charge of −1, 9.53 eV at −2, 14.51 eV at −3 and 18.05 eV at −4. Counted from the valence-band top, the runs put the level (0/−2) at 3.86 eV and the level (−2/−4) at 4.26 eV.", "O₂ is taken as no richer than at 1000 K and 1 bar, and all else is at 0 K. With the Fermi level less than 0.75 eV above the valence-band top its energy is below zero, so it would form until it had pushed the Fermi level back.", "Only the nearest neighbours are listed, so longer bonds may be left out. HSE06 often makes so wide a gap too narrow, by a few tenths of an eV or, in the widest, by over 2 eV, so levels may lie further from one edge or both than is given, and one just inside the true gap may be missed. The edges' error also passes into the formation energies of charged states, and of those with a shallow or localised carrier.", "The remaining notes are on the crystal's structure and ground state.", "The crystal lies 37 meV per atom above another structure of this formula, one built by analogy with a form of NiSeO₃, in space group C2/c."]}, "run_times": {"this_property": ["Our DFT code, r²SCAN single point (20 atoms, 54 k-points): 10 s on 4 vCPUs (AMD EPYC).", "Our DFT code, HSE06 single point with band energies (20 atoms, 24 k-points, bands at 2 k-points): 53 s on 16 vCPUs (AMD EPYC).", "Our DFT code, r²SCAN single point with band energies (20 atoms, 96 k-points, bands at 4 k-points): 14 s on 4 vCPUs (AMD EPYC).", "Our DFT code, r²SCAN DFPT Γ-point phonons, permittivity and Born charges with their ground state (20 atoms, 54 k-points, further k-points of its own for the field's response): 34 s on 16 vCPUs (AMD EPYC).", "pydefect, finite-size charge corrections, 25 runs: 2 to 3 s each on 4 vCPUs (AMD EPYC), summing to 56 s.", "Its runs, timed or not, include those on the perfect crystal, and any on an element, but not those behind its hull of competing phases."]}}